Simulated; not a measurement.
{"formula": "C10H10CdI2N10", "space_group": "P-1", "property": "Bader charges", "method": {"name": "r²SCAN+rVV10, with Bader's analysis of the density", "program": "our DFT code", "known_error": "In our tests on over 100 crystals, our DFT code's and VASP's mean charges of an element differed by 0.01 e in the median, and by about 0.3 e at most, in perchlorates, where our DFT code's match a calculation with all the electrons."}, "notes": ["Sites are numbered by element in the order of the structure's list, and are given only where an element's atoms differ by 0.05 e or more.", "A Bader charge is not an oxidation state: in a salt it's usually smaller, and in an alloy it also counts how the atoms share the space.", "Our own script averages the atoms' charges, and gives any maximum of the density on a bond between two like atoms of a non-metal or metalloid to those atoms.", "The values leave out spin–orbit coupling.", "The remaining notes are on the crystal's structure and ground state.", "In a crystal of molecules, the gap in r²SCAN+rVV10 was typically 35 to 45% narrower than by G₀W₀ in our tests."], "caution": "The crystal's structure or ground state is in some doubt; see the notes after the results.", "structure": {"cell": {"a": 8.685, "b": 9.75, "c": 10.869, "alpha": 82.51, "beta": 80.67, "gamma": 72.86}, "sites": [["Cd", "2i", 0.1932, 0.3751, 0.2528], ["C", "2i", 0.0712, 0.2141, 0.5115], ["C", "2i", 0.1014, 0.9205, 0.1394], ["C", "2i", 0.1855, 0.8549, 0.0332], ["C", "2i", 0.2031, 0.1099, 0.0902], ["C", "2i", 0.2844, 0.9234, 0.9483], ["C", "2i", 0.2817, 0.0679, 0.4229], ["C", "2i", 0.2614, 0.8551, 0.5571], ["C", "2i", 0.348, 0.2418, 0.9905], ["C", "2i", 0.4003, 0.783, 0.4814], ["C", "2i", 0.4695, 0.8595, 0.3826], ["N", "2i", 0.1061, 0.0481, 0.1703], ["N", "2i", 0.0737, 0.0923, 0.5807], ["N", "2i", 0.1928, 0.2067, 0.4153], ["N", "2i", 0.1781, 0.7996, 0.6537], ["N", "2i", 0.2416, 0.2329, 0.095], ["N", "2i", 0.2084, -0.0007, 0.5239], ["N", "2i", 0.2884, 0.052, 0.9821], ["N", "2i", 0.3716, 0.8775, 0.8425], ["N", "2i", 0.3819, 0.1353, 0.9185], ["N", "2i", 0.4141, 0.0016, 0.3509], ["H", "2i", 0.0225, 0.6874, 0.4692], ["H", "2i", 0.0245, 0.8674, 0.205], ["H", "2i", 0.0761, 0.8618, 0.7031], ["H", "2i", 0.1763, 0.751, 0.0158], ["H", "2i", 0.2103, 0.6916, 0.676], ["H", "2i", 0.3791, 0.7775, 0.8211], ["H", "2i", 0.4029, 0.3296, 0.967], ["H", "2i", 0.4474, 0.9309, 0.7875], ["H", "2i", 0.4236, 0.1969, 0.6766], ["H", "2i", 0.452, 0.6684, 0.5004], ["I", "2i", 0.1144, 0.4421, 0.7388], ["I", "2i", 0.4423, 0.4981, 0.2326]], "relaxed_in": "r²SCAN+rVV10", "starting_structure": "a measured one from the Crystallography Open Database"}, "values": {"mean_charges_e": {"Cd": 1.0, "C": 0.87, "N": -1.13, "H": 0.27, "I": -0.55}, "charges_of_unlike_sites_e": {"C1": 1.11, "C2": 0.55, "C3": 0.02, "C4": 1.6, "C5": 1.08, "C6": 1.6, "C7": 1.07, "C8": 1.1, "C9": 0.02, "C10": 0.55, "N1": -1.3, "N2": -0.74, "N3": -1.31, "N4": -1.33, "N5": -1.31, "N6": -0.96, "N7": -0.96, "N8": -1.33, "N9": -0.73, "N10": -1.31, "H1": 0.13, "H2": 0.11, "H3": 0.52, "H4": 0.09, "H5": 0.47, "H6": 0.46, "H7": 0.14, "H8": 0.52, "H9": 0.11, "H10": 0.1}, "mean_basin_volumes_Å3": {"Cd": 21.1, "C": 8.5, "N": 14.4, "H": 5.3, "I": 55.4}}, "ground_state": {"method": "r²SCAN+rVV10", "program": "our DFT code", "energy_above_hull_meV_per_atom": 173, "magnetic_order": "none"}, "notes_on_the_results": {"notes": ["The basins leave out 4% of the cell, where the density is under 0.001 electrons per bohr³.", "The remaining notes are on the crystal's structure and ground state.", "Its cell's c ends 6% shorter than in the measured structure from which it began. The calculation leaves out thermal and zero-point expansion."]}, "run_times": {"this_property": ["Our DFT code, r²SCAN+rVV10 single point with Bader charges (66 atoms, 60 k-points): 74 s on 16 vCPUs (Intel Xeon)."]}}